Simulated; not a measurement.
{"formula": "Cd4SeS3", "space_group": "Pmn2_1", "property": "Pockels effect", "method": {"name": "r²SCAN perturbation theory for χ⁽²⁾, the Raman tensors and the Born charges, and r²SCAN+rVV10 finite displacements for the vibrations at Γ, in a clamped cell at 0 K and at low optical frequency", "program": "The DFT code, with our own scripts for combining those by Veithen, Gonze and Ghosez's formula", "known_error": "In our tests on three crystals whose gaps in r²SCAN are under 1.5 eV, CdSe's r was 0.9 times the measured one, GaAs's 1.4 times, and CuCl's had the wrong sign."}, "notes": ["r is in Voigt's notation, with x, y and z along a, b and c. Symmetry gives the entries that aren't listed, and all change sign in the inverted crystal.", "Each largest value is over all polarisations of the light and directions of the field. The field's sense, which isn't given, is the one that makes r positive, and its parts' signs follow that.", "A field E changes the refractive index n by −n³rE/2.", "The remaining notes are on the crystal's structure and ground state.", "The gap in r²SCAN+rVV10 is typically 20 to 30% too narrow, by our tests."], "structure": {"cell": {"a": 8.371, "b": 7.25, "c": 6.812}, "sites": [["Cd", "2a", 0, 0.163, 0], ["Cd", "2a", 0, 0.8217, 0.4838], ["Cd", "4b", 0.2439, 0.6624, 0.9828], ["Se", "2a", 0, 0.1649, 0.6116], ["S", "2a", 0, 0.8295, 0.1113], ["S", "4b", 0.2491, 0.3342, 0.1104]], "relaxed_in": "r²SCAN+rVV10", "starting_structure": "a calculated one from the Alexandria database"}, "values": {"largest_r_pm_per_V": 3.19, "largest_n3r_pm_per_V": 43.4, "largest_n3r_over_the_permittivity_along_the_field_pm_per_V": 4.64, "of_the_largest_r": {"light_polarised": "along c", "field": "along c", "electrons_part_pm_per_V": 1.98, "ions_part_pm_per_V": 1.22, "clamped_permittivity_along_the_field": 9.35, "vibrations_that_give_most": [{"frequency_cm-1": 245, "part_pm_per_V": 0.68, "kinetic_energy": "82% on S and 13% on Cd"}, {"frequency_cm-1": 176, "part_pm_per_V": 0.49, "kinetic_energy": "71% on Se and 27% on Cd"}]}, "r_pm_per_V": {"r33": 3.19, "r23": -1.65, "r13": -1.64, "r51": -1.57, "r42": -1.56}, "electrons_parts_pm_per_V": {"r33": 1.98, "r23": -1.01, "r13": -1.01, "r51": -0.99, "r42": -1.0}, "ions_parts_pm_per_V": {"r33": 1.22, "r23": -0.64, "r13": -0.64, "r51": -0.58, "r42": -0.57}, "refractive_indices_for_light_polarised": {"along a": 2.366, "along b": 2.367, "along c": 2.385}}, "measured": ["Measured on CdSe0.25S0.75 (alloy, P63mc): refractive index 2.32 (film, transmission)."], "ground_state": {"method": "r²SCAN+rVV10", "program": "dft", "energy_above_hull_meV_per_atom": 2, "magnetic_order": "none"}, "notes_on_the_results": {"notes": ["The electrons' response keeps r²SCAN's own gap, which is about 1.5 eV on its k-mesh, though a mesh can miss the band edges. The cell is clamped, as above its acoustic resonances, so the part that a piezoelectric strain adds is left out.", "The product n³r is largest for about the same light and field as r.", "The ratio of n³r to the clamped permittivity along the field is largest for about the same light and field as r."]}, "run_times": {"this_property": ["r²SCAN DFPT Raman tensors and χ⁽²⁾ with their ground state (16 atoms, 48 k-points, 180-point k-mesh for the density and further k-points of its own for the field's response): 13 min on 16 vCPUs (AMD EPYC).", "r²SCAN+rVV10 finite-difference Γ-point phonons with their ground state (16 atoms, 72 k-points): 4.0 min on 16 vCPUs (AMD EPYC).", "r²SCAN DFPT permittivity and Born charges with their ground state (16 atoms, 72 k-points, further k-points of its own for the field's response): 4.4 min on 16 vCPUs (Intel Xeon).", "Together these used 5.6 vCPU-hours."]}}